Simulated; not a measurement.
{"material": "an amorphous solid of 5.0% Ga, 10.0% Ge, 85.0% Se by atoms", "nominal_atomic_percent": {"Ga": 5.0, "Ge": 10.0, "Se": 85.0}, "how_its_cells_were_made": "A learned potential (a NEP) cooled 6 melts of about 100 atoms (starting temperature 1200 K) at 0.7 K/ps, under 0.3 GPa, and another, PET-MAD, annealed them. VASP, in r²SCAN+rVV10 without spin, then relaxed each glass's atoms and volume at 0 K. The melts were cooled under a load, which was chosen to bring six trial glasses near their measured densities. So fast a quench leaves more disorder than a real glass has, and the composition may really crystallise or unmix.", "cell": "Number 4 of 6. One cell's values scatter about the glass's.", "atoms_in_the_cell": {"Ga": 6, "Ge": 10, "Se": 86}, "structure": {"method": "A learned potential's quench, last relaxed in r²SCAN+rVV10 by our DFT code.", "cubic_cell_side_angstrom": 14.531, "positions_angstrom": {"Ga": [[3.83, 4.05, 2.16], [0.39, 2.1, 4.44], [7.71, 6.79, 5.11], [10.62, 6.89, 3.18], [7.73, 3.66, 3.95], [8.39, 9.6, 2.63]], "Ge": [[12.1, 8.57, 10.23], [3.41, 7.68, 11.69], [2.75, 11.21, 11.91], [14.47, 2.29, 11.69], [7.21, 13.27, 10.52], [2.31, 12.48, 5.54], [0.08, 7.53, 6.9], [6.24, 6.6, 9.82], [1.76, 5.38, 4.56], [0.18, 2.22, 8.11]], "Se": [[11.21, 11.76, 10.35], [12.77, 1.0, 4.49], [4.1, 13.59, 4.3], [8.31, 12.46, 8.54], [1.33, 12.76, 10.82], [7.76, 11.58, 12.12], [11.57, 9.18, 7.97], [9.39, 8.49, 4.54], [2.11, 7.55, 3.57], [11.31, 14.32, 0.25], [0.66, 8.93, 5.03], [1.31, 3.2, 10.0], [8.2, 1.4, 7.75], [0.37, 12.49, 4.16], [13.68, 0.21, 8.91], [7.97, 0.67, 5.5], [13.79, 6.89, 10.23], [13.68, 4.17, 12.94], [3.25, 12.44, 13.92], [2.06, 13.6, 7.6], [9.27, 5.54, 9.05], [6.35, 1.37, 12.53], [4.7, 2.47, 11.2], [12.56, 1.2, 10.75], [9.49, 11.65, 2.13], [7.07, 4.62, 8.8], [6.95, 6.64, 12.13], [5.94, 12.4, 5.19], [12.74, 3.04, 0.23], [11.17, 6.11, 14.45], [1.41, 11.58, 8.78], [4.83, 13.52, 10.21], [8.12, 0.9, 11.08], [6.22, 2.11, 4.96], [7.98, 8.19, 0.71], [1.73, 2.96, 1.29], [11.16, 2.71, 7.55], [8.91, 0.49, 2.5], [5.31, 9.03, 12.28], [7.44, 14.52, 0.72], [11.62, 11.21, 3.04], [9.45, 2.77, 2.53], [3.86, 6.83, 9.5], [3.73, 4.1, 4.52], [10.16, 4.75, 12.55], [14.45, 4.33, 3.55], [14.21, 12.38, 0.64], [13.19, 3.82, 7.24], [12.22, 7.23, 6.84], [2.83, 2.2, 13.79], [4.77, 1.13, 9.27], [1.85, 6.14, 0.11], [2.86, 5.58, 12.62], [5.62, 3.04, 0.97], [1.8, 1.92, 6.42], [1.6, 9.16, 12.26], [10.91, 1.85, 13.78], [7.23, 8.35, 8.46], [1.08, 0.77, 13.14], [13.02, 10.54, 11.19], [12.98, 13.28, 13.41], [10.12, 8.09, 11.45], [3.76, 6.37, 1.47], [3.29, 10.78, 1.01], [6.02, 10.03, 3.33], [11.15, 8.35, 13.54], [5.36, 0.7, 1.46], [6.73, 5.75, 3.14], [5.62, 11.19, 1.37], [5.06, 11.34, 7.04], [4.67, 10.59, 10.61], [1.71, 0.99, 2.67], [9.78, 14.3, 8.27], [6.03, 7.71, 6.53], [9.98, 12.29, 12.33], [7.85, 4.53, 12.69], [8.83, 6.15, 1.44], [9.0, 4.79, 5.79], [0.68, 8.36, 9.06], [3.06, 10.26, 6.04], [13.02, 10.45, 1.32], [10.54, 3.68, 9.65], [1.46, 5.61, 6.88], [13.4, 13.6, 5.61], [12.47, 7.44, 1.93], [11.01, 4.96, 4.53]]}}, "density": {"method": "The volume that VASP's r²SCAN+rVV10 gave after the learned potential's quench.", "known_error": "It was about 4% under the measured density in 32 chalcogenide glasses and films.", "g_per_cm3": 4.3}, "thermal_conductivity": {"method": "Calculated by the harmonic theory of Allen and Feldman, in r²SCAN+rVV10 without spin, by our plane-wave PAW DFT code. That relaxed the cell's atoms again at its volume, to 0.003 eV/Å, and found its force constants by perturbation theory, at 420 eV and Γ. They were interpolated to 4×4×4 wavevectors. The long-ranged forces of the Born charges are left out in this cell, where the filled and empty levels at that k-point, which may be a defect's, lie within 0.5 eV, and the levels there are smeared by 0.05 eV. A mode's diffusivity sums its couplings to the others by the heat flux, and we gave that sum's delta function a Gaussian's standard deviation of 0.37 meV, which is four spacings of the lower half of the modes. The modes have Bose–Einstein statistics, and the structure is frozen at every temperature. Anharmonicity, the long free paths of sound waves, any electrons' heat and a film's interfaces are left out.", "known_error": "It usually reads low, and it failed its check on changes. For about 35 chalcogenide glasses and films at room temperature, it gave a median of about 0.75 of the measured value, and 0.6 to 1.15 for eight in ten. Most bulk selenides read about 0.7, as did Ge₂Sb₂Te₅, the best-measured film, while one laboratory's films and two Te-rich glasses mostly read high. It followed the changes among bulk Ge–Ga–Se glasses, but among like tellurides it did worse than assuming none. Other temperatures are unchecked, and many such glasses soften or crystallise below 600 K.", "at_300_k_w_per_m_k": 0.14, "along_x_y_and_z_at_300_k_w_per_m_k": [0.115, 0.147, 0.159], "by_temperature_w_per_m_k": {"100 K": 0.129, "150 K": 0.135, "200 K": 0.138, "250 K": 0.14, "300 K": 0.14, "400 K": 0.141, "500 K": 0.142, "600 K": 0.142}}, "run_times": ["r²SCAN+rVV10 relaxation, perturbation theory and Allen–Feldman sums in our DFT code (102 atoms): 3,649 s on 16 vCPUs (AMD EPYC)."]}